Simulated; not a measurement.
{"formula": "Rb2SeO4", "space_group": "Pnma", "property": "electronic permittivity and Born charges", "method": {"name": "HSE06 perturbation theory, with the ions held, on the structure from r²SCAN", "program": "dft", "known_error": "In our tests of HSE06 on 19 crystals without moments, the electronic permittivity was typically 2% from the measured one, and at worst 35% too low."}, "notes": ["The indices and the reflectance, at normal incidence, hold well below the gap and above the vibrations, and the polarisability is by Clausius and Mossotti's relation. A single permittivity is a mean over directions, and the single index and the reflectance follow from the mean electronic permittivity. The principal indices are listed lowest first, and the birefringence is their spread.", "Tensors have x along a and y in the plane of a and b, and a Born tensor is that of the atom at its site's listed position, with a row for each direction of the field. An element's sites are numbered in the structure's order.", "The structure's stability wasn't tested in HSE06.", "The remaining notes are on the crystal's structure and ground state.", "The gap in r²SCAN is typically 20 to 30% too narrow, by our tests."], "caution": "The crystal's structure or ground state is in some doubt; see the notes after the results.", "structure": {"cell": {"a": 7.99, "b": 6.145, "c": 10.8}, "sites": [["Rb", "4c", 0.0107, 0.25, 0.2038], ["Rb", "4c", 0.3304, 0.25, 0.9111], ["Se", "4c", 0.2702, 0.25, 0.5791], ["O", "4c", 0.2001, 0.25, 0.435], ["O", "4c", 0.4759, 0.25, 0.5826], ["O", "8d", 0.1979, 0.0308, 0.6494]], "relaxed_in": "r²SCAN", "starting_structure": "a measured one from the Crystallography Open Database"}, "values": {"electronic_permittivity": 2.39, "refractive_index": 1.55, "principal_refractive_indices": [1.541, 1.544, 1.55], "birefringence": 0.009, "reflectance_below_the_gap": 0.046, "electronic_polarisability_Å3_per_formula_unit": 10.0, "electronic_permittivity_tensor": [[2.4, 0, 0], [0, 2.38, 0], [0, 0, 2.38]], "born_charges_e": [{"site": "Rb1", "mean": 1.3, "tensor": [[1.24, 0, 0.01], [0, 1.29, 0], [-0.01, 0, 1.35]]}, {"site": "Rb2", "mean": 1.24, "tensor": [[1.34, 0, -0.01], [0, 1.22, 0], [0.02, 0, 1.17]]}, {"site": "Se", "mean": 3.0, "tensor": [[3.01, 0, -0.04], [0, 3.04, 0], [0.01, 0, 2.95]]}, {"site": "O1", "mean": -1.4, "tensor": [[-1.2, 0, -0.24], [0, -1.14, 0], [-0.23, 0, -1.86]]}, {"site": "O2", "mean": -1.35, "tensor": [[-1.96, 0, 0.03], [0, -1.03, 0], [0.01, 0, -1.06]]}, {"site": "O3", "mean": -1.39, "tensor": [[-1.22, -0.21, 0.15], [-0.23, -1.69, 0.33], [0.1, 0.33, -1.27]]}]}, "measured": ["Measured: refractive index 1.5582 (orthorhombic, single crystal, at 589 nm, greatest principal value).", "Measured: refractive index 1.5582 (at 589 nm, greatest principal value, 298 K)."], "ground_state": {"method": "r²SCAN", "program": "dft", "energy_above_hull_meV_per_atom": 0, "magnetic_order": "none"}, "notes_on_the_results": {"notes": ["The remaining notes are on the crystal's structure and ground state.", "Learned potentials relaxed some other structures of this formula and put them higher, and DFT didn't calculate them, so one may still be lower."]}, "run_times": {"this_property": ["HSE06 single point (28 atoms, 8 k-points): 22 s on 16 vCPUs (AMD EPYC).", "HSE06 DFPT permittivity and Born charges with their ground state (28 atoms, 8 k-points, further k-points of its own for the field's response): 87 s on 32 vCPUs (AMD EPYC).", "Together these used 52 vCPU-minutes."]}}